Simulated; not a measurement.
{"formula": "Ag3In2Sn2", "space_group": "C2/m", "property": "orbital make-up of the electronic states", "method": {"name": "r²SCAN, with Löwdin's projections of the states", "program": "our DFT code", "known_error": "In our tests on 61 crystals, our DFT code and VASP agreed within 0.05 eV on a centre and 1 point on a share nine times in ten, but another choice of orbitals often changes a share by 10 to 60% of itself, and typically moves a centre by 0.1 eV, or by 0.3 for an early metal's d and 0.7 for a metal's p."}, "notes": ["Our DFT code projects the states on free atoms' orbitals, made orthogonal by Löwdin's method, and our own script averages over energy, so counts and shares are approximate.", "A shell's centre is the mean energy of the middle 80% of its filled states, over all its element's atoms, and its marks are the means around their 10% and 90% points. Its count includes its share of the bonds, so a formally empty shell has one too.", "Energies are from the Fermi level, and states are counted down to −12 eV, or −17 for In 5s, In 5p, Sn 5s and Sn 5p. A shell may have gaps between its marks, so its centre is a mean and needn't be a level. Weight in a distant band can pull a mark far out, and the centre too.", "Densities of states are of both spins, and are converged to about 5%, except beside narrow peaks and in dips. Those at the Fermi level are averaged over about 0.1 eV, so beside a steep edge they take in its tail.", "The rest of the states lies in shells that aren't named, such as most elements' outer s, or in no orbital, as between the atoms. Most metals' empty p shells aren't projected on, so their neighbours' counts and shares take in part of that weight.", "These states are calculated without spin–orbit coupling, which would split In 5p and Sn 5p.", "The remaining notes are on the crystal's structure and ground state.", "r²SCAN puts grey tin, the reference for Sn, about 0.1 eV per atom too far below white tin, the metal (against the real difference in Mehl et al., arXiv:2010.07168). So a metal's formation energy can be about 0.1 eV too high for each Sn atom, as our fit to measured intermetallics also finds, with a wide scatter. That changes its energy above the hull only where elemental Sn is a competing phase."], "values": {"filled_shells": {"Ag 4d": {"electrons_per_atom": 9.8, "centre_eV": -5.38, "lower_mark_eV": -6.2, "upper_mark_eV": -4.4}, "In 5s": {"electrons_per_atom": 1.3, "centre_eV": -5.57, "lower_mark_eV": -8.6, "upper_mark_eV": -1.3}, "In 5p": {"electrons_per_atom": 2.1, "centre_eV": -3.66, "lower_mark_eV": -8.1, "upper_mark_eV": -0.7}, "Sn 5s": {"electrons_per_atom": 1.6, "centre_eV": -7.07, "lower_mark_eV": -9.5, "upper_mark_eV": -1.9}, "Sn 5p": {"electrons_per_atom": 2.7, "centre_eV": -3.13, "lower_mark_eV": -6.8, "upper_mark_eV": -0.6}}, "states_at_the_fermi_level_per_eV_per_atom": 0.32, "mean_states_per_eV_per_atom_in_ranges_from_the_fermi_level": {"−1.5 to 0 eV": 0.33, "−0.3 to 0 eV": 0.31, "0 to 0.3 eV": 0.34, "0 to 1.5 eV": 0.37}, "shares_at_the_fermi_level_percent": {"Sn 5p": 35, "In 5p": 27, "In 5s": 11, "Sn 5s": 9, "Ag 4d": 7, "the rest": 11}, "states_at_the_fermi_level_per_eV_per_atom_of_its_element": {"Ag 4d": 0.054, "In 5s": 0.12, "In 5p": 0.31, "Sn 5s": 0.097, "Sn 5p": 0.39}}, "structure": {"cell": {"a": 13.757, "b": 4.784, "c": 5.229, "beta": 109.19}, "sites": [["Ag", "2a", 0, 0, 0], ["Ag", "4i", 0.2649, 0, 0.3566], ["In", "4i", 0.1135, 0, 0.6239], ["Sn", "4i", 0.3738, 0, 0.9582]], "relaxed_in": "r²SCAN", "starting_structure": "a calculated one from the Alexandria database"}, "ground_state": {"method": "r²SCAN", "program": "our DFT code", "energy_above_hull_meV_per_atom": 107, "magnetic_order": "none"}, "notes_on_the_results": {"notes": ["Within 1.5 eV of the Fermi level the density of states, per eV and atom and averaged over about 0.1 eV, is highest (0.44) at +0.90 eV. Within 1.5 eV of the Fermi level it is lowest (0.29) at −0.35 eV."]}, "run_times": {"this_property": ["Our DFT code, r²SCAN single point with density of states (7 atoms, 448 k-points, 2,925-point k-mesh for the density of states): 47 s on 16 vCPUs (Intel Xeon)."]}}